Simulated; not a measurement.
{"formula": "Cs2CeCl6", "space_group": "P-3m1", "property": "Seebeck coefficient against doping and temperature", "of": {"carriers": "electrons"}, "method": {"name": "Boltzmann equation at a constant relaxation time, on HSE06's bands with spin–orbit coupling, as our own script fitted them to its levels and r²SCAN's", "program": "The DFT code and BoltzTraP2 26.3.1", "known_error": "In our only tests with gaps over 1 eV in r²SCAN, on three oxides and TiCoSb, whose gaps reach 2.2 eV, it fell short of all 14 measured coefficients, typically by a third."}, "notes": ["BoltzTraP2 interpolated the bands from 26 k-points that symmetry leaves distinct, and misses further points near the edges by about 3 meV.", "Each mass is that of one parabolic band with as many electrons and the same conductivity or Seebeck coefficient.", "The values without an axis are for grains of all orientations side by side.", "While one sign of carrier conducts, the coefficient depends on how the relaxation time changes with energy, and not on its length. The second set of values has scattering in proportion to the density of states, which in doped crystals missed measurements by more, nearly always falling short, and sometimes had the wrong sign.", "Doping only moves the Fermi level in the static crystal's bands, which is crude at 10²¹ per cm³. Phonon drag and polarons are left out, and whether the crystal can be so doped or so heated isn't calculated.", "The remaining notes are on the crystal's structure and ground state.", "The gap of a halide in r²SCAN+rVV10 is typically 25 to 35% too narrow, by our tests."], "caution": "Some of these results are doubtful; see the notes after them.", "structure": {"cell": {"a": 7.43, "c": 5.969}, "sites": [["Cs", "2d", "1/3", "2/3", 0.2633], ["Ce", "1a", 0, 0, 0], ["Cl", "6i", 0.1696, 0.8304, 0.757]], "relaxed_in": "r²SCAN+rVV10", "starting_structure": "a calculated one from the Materials Project"}, "values": {"net_doping_per_cm3": [1e+18, 1e+19, 1e+20, 1e+21], "seebeck_coefficient_microvolt_per_K": {"300 K": [-865, -666, -468, -266], "600 K": [-863, -664, -466, -264], "900 K": [-865, -666, -467, -266]}, "seebeck_coefficient_with_scattering_by_density_of_states_microvolt_per_K": {"300 K": [-882, -684, -485, -282], "600 K": [-870, -672, -473, -270], "900 K": [-870, -671, -472, -270]}, "seebeck_coefficient_by_axis_microvolt_per_K": {"a": {"300 K": [-869, -671, -472, -270], "600 K": [-865, -666, -468, -265], "900 K": [-866, -667, -468, -267]}, "c": {"300 K": [-828, -630, -431, -228], "600 K": [-842, -643, -445, -242], "900 K": [-852, -653, -455, -253]}}, "conductivity_over_relaxation_time_1e18_per_ohm_m_s": {"300 K": [0.00018, 0.0018, 0.018, 0.18], "600 K": [0.00011, 0.0011, 0.011, 0.1], "900 K": [7.4e-05, 0.00074, 0.0073, 0.07]}, "conductivity_over_relaxation_time_by_axis_1e18_per_ohm_m_s": {"a": {"300 K": [0.00025, 0.0025, 0.025, 0.24], "600 K": [0.00015, 0.0015, 0.015, 0.14], "900 K": [0.0001, 0.001, 0.01, 0.097]}, "c": {"300 K": [6e-05, 0.0006, 0.006, 0.056], "600 K": [2.8e-05, 0.00028, 0.0028, 0.026], "900 K": [1.8e-05, 0.00018, 0.0018, 0.017]}}, "fermi_level_above_the_conduction_band_bottom_eV": {"300 K": [-0.24, -0.18, -0.12, -0.06], "600 K": [-0.49, -0.37, -0.25, -0.13], "900 K": [-0.75, -0.57, -0.39, -0.21]}, "conductivity_mass_in_electron_masses": {"300 K": [150, 150, 150, 160], "600 K": [260, 260, 270, 280], "900 K": [380, 380, 380, 400]}, "seebeck_mass_in_electron_masses": {"300 K": [18, 18, 18, 17], "600 K": [8.7, 8.7, 8.7, 8.2], "900 K": [5.9, 5.9, 5.9, 5.5]}, "highest_power_factor_over_relaxation_time_1e10_W_per_m_K2_s": {"300 K": 1.3, "600 K": 0.71, "900 K": 0.5}, "doping_at_that_power_factor_per_cm3": {"300 K": 1e+21, "600 K": 1e+21, "900 K": 1e+21}, "seebeck_coefficient_at_that_power_factor_microvolt_per_K": {"300 K": -266, "600 K": -264, "900 K": -266}, "gap_of_these_bands_eV": 3.09}, "ground_state": {"method": "r²SCAN+rVV10", "program": "dft", "energy_above_hull_meV_per_atom": 0, "magnetic_order": "none"}, "notes_on_the_results": {"notes": ["The electrons are so heavy that they may hop rather than move in bands, which the calculation assumes.", "The bands are r²SCAN's, corrected by a fit to HSE06's own levels at 35 k-points. Near the edges the fit misses a point that is left out of it by about 4 meV, on average.", "The bands have a gap of 3.09 eV, against a gap of 1.78 eV in r²SCAN with spin–orbit coupling. HSE06 places f bands only roughly, so these results would be unreliable if the narrow f bands of Ce lay near a band edge, which this calculation doesn't tell.", "Within 0.3 eV of their bottom, the conduction bands have minima at M (one valley, shared by 2 bands) and at K (one valley, 0.04 eV higher). Valleys with a barrier of under 15 meV between them count as one.", "The electrons are so heavy that their band is probably the f band of Ce, so these values are unreliable.", "The highest power factor is sought among the dopings of 10¹⁷ to 10²¹ per cm³ that give the coefficient the carriers' own sign, and leave the Fermi level within 0.5 eV of the gap. At 300, 600 and 900 K it is still rising at one of those limits."]}, "run_times": {"this_property": ["r²SCAN single point, 2 runs (9 atoms): 14 s (36 k-points) and 25 s (175 k-points) on 4 vCPUs (AMD EPYC).", "r²SCAN single point with band energies, 2 runs (9 atoms, 36 k-points): 15 s (bands at 31 k-points) and 22 s (bands at 55 k-points) on 4 vCPUs (AMD EPYC).", "r²SCAN+SOC single point with band energies, 4 runs (9 atoms, 36 k-points): from 7 s (bands at 8 k-points) to 12 s (bands at 40 k-points) on 16 vCPUs, summing to 37 s.", "Gaussian-process model of a hybrid's correction to the bands, 3 runs: 1 to 2 s each on 4 vCPUs (AMD EPYC), summing to 4 s.", "HSE06+SOC single point with band energies, 2 runs (9 atoms, 36 k-points, light settings): 4.0 min (bands at 7 k-points) and 11 min (bands at 18 k-points) on 16 vCPUs (AMD EPYC).", "BoltzTraP2, band interpolation and Boltzmann transport (9 atoms, 19 bands, 26 irreducible k-points): 5 s on 4 vCPUs (AMD EPYC).", "BoltzTraP2, band interpolation and search for valleys (9 atoms, 19 bands, 26 irreducible k-points): 2 s on 4 vCPUs (AMD EPYC).", "Together these used 4.3 vCPU-hours."]}}